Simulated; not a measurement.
{"series": "Binding of C₂H₄NO₂⁻, to give Au(III) with n × glycinate, at a net charge of +3 − n", "what_changes": "the number of ligands, n", "about": "These values are gathered from the members' own records, and the series may have further members that aren't given here. A pair of members is compared in the methods that have both. The methods disagree on it if two put it in opposite orders, each by more than any stated margin, and it's otherwise too close to tell if one is within that margin. Signs are counted likewise. A percentage is null where the mean size is within the margin. Agreement between methods doesn't show that they're right.", "quantities": [{"quantity": "log₁₀ K of binding, with 12 outer waters", "methods_and_checks": ["Single points in def2-TZVPD and SMD water, with any CCSD(T) in a local approximation (DLPNO) and near its basis limit, on B3LYP-D4's structures and vibrations of the lowest forms that a learned potential proposed, at 25 °C. Any CCSD(T) has ωB97M-V's outer waters. All methods share their arrangements, which scatter by about 6 kJ/mol a solute, so small differences between members may be chance. Against 553 binding constants that were measured, or follow from measured constants, ωB97M-V's values with 12 outer waters were 2.5 powers of ten off on average (50% of their mean size), with a mean error of +1.8. The other methods' average misses were: PBE0-D3(BJ) 3.3, r²SCAN-D4 2.9, CCSD(T) 2.5 (on 131). Between like-charged cases that differ only in the ion or the ligand, the 2741 changes were off by 67% of their measured mean size, and 92% of the 1754 of a power of ten or more had the right sign. Within one oxidation state, the 2708 changes were off by 67% of their measured mean size, and 92% of the 1736 of a power of ten or more had the right sign. The check of ωB97M-V, whose marks were 2 powers of ten, 50% and 85%, was missed."], "members": [{"member": "n = 1", "note": "[Au(H₂O)₄]³⁺ + C₂H₄NO₂⁻ ⇌ [Au(C₂H₅NO₂)(OH)(H₂O)₂]²⁺ + H₂O. Its record lists a doubt.", "ωB97M-V": 19.4, "PBE0-D3(BJ)": 18.8, "r²SCAN-D4": 17.2, "CCSD(T)": 23.8}, {"member": "n = 2", "note": "[Au(C₂H₅NO₂)(OH)(H₂O)₂]²⁺ + C₂H₄NO₂⁻ ⇌ [Au(C₂H₄NO₂)₂]⁺ + 3 H₂O. Its record lists a doubt.", "ωB97M-V": 16.1, "PBE0-D3(BJ)": 17.5, "r²SCAN-D4": 14.9, "CCSD(T)": 19.5}], "agreement": {"margin": 0.5, "all methods": {"on_each_member's_sign": {"agree": 2, "disagree": 0}, "on_each_pair's_order": {"agree": 1, "disagree": 0}}, "PBE0-D3(BJ) against ωB97M-V": {"on_each_member's_sign": {"agree": 2, "disagree": 0}, "on_each_pair's_order": {"agree": 1, "disagree": 0}, "mean_difference": 0.4, "mean_absolute_difference_as_percent_of_the_mean_size": 5.6, "mean_absolute_difference_in_changes_between_members_as_percent_of_their_mean_size": 60.6}, "r²SCAN-D4 against ωB97M-V": {"on_each_member's_sign": {"agree": 2, "disagree": 0}, "on_each_pair's_order": {"agree": 1, "disagree": 0}, "mean_difference": -1.7, "mean_absolute_difference_as_percent_of_the_mean_size": 9.6, "mean_absolute_difference_in_changes_between_members_as_percent_of_their_mean_size": 30.3}, "CCSD(T) against ωB97M-V": {"on_each_member's_sign": {"agree": 2, "disagree": 0}, "on_each_pair's_order": {"agree": 1, "disagree": 0}, "mean_difference": 3.9, "mean_absolute_difference_as_percent_of_the_mean_size": 22.0, "mean_absolute_difference_in_changes_between_members_as_percent_of_their_mean_size": 30.3}}}, {"quantity": "log₁₀ K of binding, with no outer waters", "methods_and_checks": ["Single points in def2-TZVPD and SMD water, with any CCSD(T) in a local approximation (DLPNO) and near its basis limit, on B3LYP-D4's structures and vibrations of the lowest forms that a learned potential proposed, at 25 °C. Each species' form was chosen by ωB97M-V, allowing for outer waters, and so needn't be its lowest without them, or in another method. Against 553 binding constants that were measured, or follow from measured constants, ωB97M-V's values with no outer waters were 9.3 powers of ten off on average (185% of their mean size), with a mean error of +9.3. The other methods' average misses were: PBE0-D3(BJ) 10.0, r²SCAN-D4 10.1, LC-ωPBE-D3(BJ) 10.4, CCSD(T) 9.1 (on 188). Between like-charged cases that differ only in the ion or the ligand, the 2741 changes were off by 121% of their measured mean size, and 93% of the 1754 of a power of ten or more had the right sign. Within one oxidation state, the 2708 changes were off by 120% of their measured mean size, and 93% of the 1736 of a power of ten or more had the right sign. The check of ωB97M-V, whose marks were 2 powers of ten, 50% and 85%, was missed."], "members": [{"member": "n = 1", "note": "[Au(H₂O)₄]³⁺ + C₂H₄NO₂⁻ ⇌ [Au(C₂H₅NO₂)(OH)(H₂O)₂]²⁺ + H₂O. Its record lists a doubt.", "ωB97M-V": 42.6, "PBE0-D3(BJ)": 44.5, "r²SCAN-D4": 44.4, "LC-ωPBE-D3(BJ)": 43.1, "CCSD(T)": 47.0}, {"member": "n = 2", "note": "[Au(C₂H₅NO₂)(OH)(H₂O)₂]²⁺ + C₂H₄NO₂⁻ ⇌ [Au(C₂H₄NO₂)₂]⁺ + 3 H₂O. Its record lists a doubt.", "ωB97M-V": 35.4, "PBE0-D3(BJ)": 37.5, "r²SCAN-D4": 37.1, "LC-ωPBE-D3(BJ)": 37.9, "CCSD(T)": 38.8}], "agreement": {"margin": 0.5, "all methods": {"on_each_member's_sign": {"agree": 2, "disagree": 0}, "on_each_pair's_order": {"agree": 1, "disagree": 0}}, "PBE0-D3(BJ) against ωB97M-V": {"on_each_member's_sign": {"agree": 2, "disagree": 0}, "on_each_pair's_order": {"agree": 1, "disagree": 0}, "mean_difference": 2.0, "mean_absolute_difference_as_percent_of_the_mean_size": 5.1, "mean_absolute_difference_in_changes_between_members_as_percent_of_their_mean_size": 2.8}, "r²SCAN-D4 against ωB97M-V": {"on_each_member's_sign": {"agree": 2, "disagree": 0}, "on_each_pair's_order": {"agree": 1, "disagree": 0}, "mean_difference": 1.75, "mean_absolute_difference_as_percent_of_the_mean_size": 4.5, "mean_absolute_difference_in_changes_between_members_as_percent_of_their_mean_size": 1.4}, "LC-ωPBE-D3(BJ) against ωB97M-V": {"on_each_member's_sign": {"agree": 2, "disagree": 0}, "on_each_pair's_order": {"agree": 1, "disagree": 0}, "mean_difference": 1.5, "mean_absolute_difference_as_percent_of_the_mean_size": 3.8, "mean_absolute_difference_in_changes_between_members_as_percent_of_their_mean_size": 27.8}, "CCSD(T) against ωB97M-V": {"on_each_member's_sign": {"agree": 2, "disagree": 0}, "on_each_pair's_order": {"agree": 1, "disagree": 0}, "mean_difference": 3.9, "mean_absolute_difference_as_percent_of_the_mean_size": 10.0, "mean_absolute_difference_in_changes_between_members_as_percent_of_their_mean_size": 13.9}}}, {"quantity": "the product's shortest bond from the centre to that ligand, in Å", "methods_and_checks": ["B3LYP-D4 in C-PCM water, with no outer waters. Each species' form was chosen by ωB97M-V, allowing for outer waters, and so needn't be its lowest without them, or in another method."], "members": [{"member": "n = 1", "note": "In [Au(C₂H₅NO₂)(OH)(H₂O)₂]²⁺.", "B3LYP-D4": 2.029}, {"member": "n = 2", "note": "In [Au(C₂H₄NO₂)₂]⁺.", "B3LYP-D4": 1.996}]}]}